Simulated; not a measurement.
{"formula": "NbV2W3", "space_group": "C2/m", "property": "plasma frequency and Fermi velocity", "method": {"name": "r²SCAN", "program": "The DFT code and BoltzTraP2 26.3.1", "known_error": "In our tests on 28 metals, its plasma frequencies missed the measured ones by 13% in the median and were mostly too high, most of all in the magnets Fe and FeSn, at 1.7 and 2.6 times the measured."}, "notes": ["BoltzTraP2 interpolated the bands from 2269 irreducible k-points. The sums over the Fermi surface are at 300 K, without spin–orbit coupling. The plasma frequency is Drude's, unscreened. All electrons are taken to have one mean free path λ, which isn't calculated. Correlations that make electrons heavier are left out."], "structure": {"cell": {"a": 15.937, "b": 3.135, "c": 8.801, "beta": 123.1}, "sites": [["Nb", "4i", 0.0825, 0, 0.4627], ["V", "4i", 0.2495, 0, 0.8788], ["V", "4i", 0.4114, 0, 0.2793], ["W", "4i", 0.0861, 0, 0.9574], ["W", "4i", 0.2491, 0, 0.3704], ["W", "4i", 0.4163, 0, 0.7944]], "relaxed_in": "r²SCAN", "starting_structure": "a calculated one from the Alexandria database"}, "values": {"plasma_frequency_eV": 5.75, "rms_fermi_velocity_1e5_m_per_s": 4.98, "resistivity_times_mean_free_path_1e-16_ohm_m2": 8.08, "lowest_plasma_frequency_eV": 5.12, "highest_plasma_frequency_eV": 6.69, "resistivity_times_mean_free_path_along_best_axis_1e-16_ohm_m2": 6.06, "resistivity_times_mean_free_path_along_worst_axis_1e-16_ohm_m2": 10.1}, "ground_state": {"method": "r²SCAN", "program": "dft", "energy_above_hull_meV_per_atom": 58, "magnetic_order": "none"}, "notes_on_the_results": {"notes": ["The plasma frequency is 6.69 eV along b, 5.33 at 17° from c and 5.12 at 17° from the normal to the bc plane, with a root mean square of 5.75. On their own k-mesh, these sums have 0.79 states per eV and atom at the Fermi level.", "The resistivity times λ is 6.06 × 10⁻¹⁶ Ω m² along b, 9.34 at 17° from [10−1] and 10.1 at 20° from [101], with a harmonic mean of 8.08."]}, "run_times": {"this_property": ["r²SCAN single point with band energies, 8 runs (12 atoms, 300 k-points): from 12 s (bands at 119 k-points) to 70 s (bands at 1,135 k-points) on 16 vCPUs, summing to 4.8 min.", "BoltzTraP2, band interpolation and Boltzmann transport, 4 runs (12 atoms): from 7 s (12 bands, 119 irreducible k-points) to 26 s (14 bands, 2,269 irreducible k-points) on 4 vCPUs (Intel Xeon), summing to 52 s.", "Together these used 79 vCPU-minutes."]}}